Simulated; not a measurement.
{"formula": "MgPSe2S", "space_group": "C2/m", "property": "effective masses", "method": {"name": "r²SCAN+rVV10 without spin–orbit coupling or phonons, as the bare bands' conductivity masses, averaged over each edge's carriers at 300 K", "program": "The DFT code and BoltzTraP2 26.3.1", "known_error": "In our tests against HSE06 with spin–orbit coupling, r²SCAN's mean masses were 8% off for the electrons of 12 semiconductors and 13% off for the holes of nine, which were mostly too light."}, "notes": ["The layers lie in the ab plane.", "A carrier's mass is the harmonic mean over directions.", "The distance to the next band is the least at one k-point, among the states within 0.1 eV of the edge.", "Coordinates of k are in the reciprocal axes of the conventional cell.", "The remaining notes are on the crystal's structure and ground state.", "The gap in r²SCAN+rVV10 is typically 20 to 30% too narrow, by our tests."], "structure": {"cell": {"a": 6.226, "b": 10.993, "c": 6.979, "beta": 105.9}, "sites": [["Mg", "4g", 0, 0.1645, 0], ["P", "4i", 0.4583, 0, 0.8356], ["Se", "8j", 0.2405, 0.3353, 0.259], ["S", "4i", 0.2449, 0, 0.2342]], "relaxed_in": "r²SCAN+rVV10", "starting_structure": "a calculated one, made by putting other elements into a structure from the Materials Project or the Crystallography Open Database and relaxing it with the learned potential PET-OMat"}, "values": {"electron_mass_mₑ": 0.66, "electron_masses_by_direction_mₑ": {"along b": 0.44, "along a": 0.5, "normal to the ab plane": 3.3}, "electron_mass_within_layers_mₑ": 0.47, "electron_density_of_states_mass_mₑ": 2.0, "effective_density_of_conduction_states_at_300_K_per_cm3": 7.3e+19, "conduction_bottom_at": "near k = (0.68, 0, −0.5)", "distance_to_the_next_conduction_band_eV": 0.0, "hole_mass_mₑ": 0.97, "hole_masses_by_direction_mₑ": {"along b": 0.63, "at 4° from the normal to the bc plane": 0.83, "at 4° from c": 3.4}, "hole_mass_within_layers_mₑ": 0.75, "hole_density_of_states_mass_mₑ": 2.0, "effective_density_of_valence_states_at_300_K_per_cm3": 7.1e+19, "valence_top_at": "near k = (0.28, 1, −0.26)", "distance_to_the_next_valence_band_eV": 0.26}, "ground_state": {"method": "r²SCAN+rVV10", "program": "dft", "energy_above_hull_meV_per_atom": 3, "magnetic_order": "none"}, "run_times": {"this_property": ["r²SCAN+rVV10 single point with band energies, 5 runs (10 atoms, 45 k-points): from 8 s (bands at 75 k-points) to 17 s (bands at 320 k-points) on 16 vCPUs (AMD EPYC), summing to 71 s.", "r²SCAN+rVV10 single point with band energies, 2 runs (10 atoms, 45 k-points): 9 s (bands at 2 k-points) and 13 s (bands at 44 k-points) on 4 vCPUs (AMD EPYC).", "BoltzTraP2, band interpolation and Boltzmann transport (10 atoms, 5 bands, 610 irreducible k-points): 35 s on 4 vCPUs (AMD EPYC).", "Together these used 23 vCPU-minutes."]}}